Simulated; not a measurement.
{"formula": "CdAlSbTe", "space_group": "R3m", "property": "doping limits", "method": {"name": "r²SCAN+rVV10 supercells of the charged native defects, at one k-point, corrected for their size, and set against HSE06's band edges", "program": "VASP 6.6.1, with our DFT code for the band edges and the permittivity, and pydefect 0.10.1 for the correction", "known_error": "Where two crystals' limits differed by 0.75 eV or more, the one with the lower value had reached the higher measured carrier density in 26 of 26 p-type pairs, mostly against three oxides, and 36 of 47 n-type ones, and in wide gaps the limits can be too hopeful by 0.7 eV or more."}, "notes": ["The limits are from vacancies of Cd, Al, Sb and Te; interstitial Cd, Al, Sb and Te; the antisites Te on Sb, Te on Cd, Te on Al, Sb on Cd, Sb on Al, Cd on Te, Cd on Sb, Al on Te, Al on Cd, Sb on Te, Cd on Al and Al on Sb. Net charges are in brackets, with any spin. With its electrons paired, each is taken at its usual charges, or, if it has none, at growing charges of both signs, up to one that is too great for it, and beyond 4 only as far as its ions' full charges lead. Unpaired electrons are tried where one of those states has a level for them. A listed state needn't be the defect's stable one anywhere in the gap, and at a high charge may include carriers that the host traps beside it. The supercell has 48 atoms, and its images lie 11.8 Å apart. There, at one mean-value k-point, away from Γ, VASP relaxed 120 defect structures with PBEsol, and then, with r²SCAN+rVV10, each defect's best at each charge that it held. A relaxation stops, often at its first step in the second functional, once it is predicted to gain under 4 meV more in the first or 8 meV in the second, and that gain is counted. One that runs out of steps may have up to 50 meV left. The size correction (after Kumagai and Oba) uses a static permittivity of 11.0 to 11.6 by axis.", "A limit is the Fermi level at which the first of these native defects costs nothing, and says nothing of whether a dopant dissolves or is shallow.", "The remaining notes are on the crystal's structure and ground state.", "The gap in r²SCAN+rVV10 is typically 20 to 30% too narrow, by our tests.", "With spin–orbit coupling a gap in r²SCAN+rVV10 is usually too narrow, so it needn't be nearer the real one than the gap without."], "caution": "Some of these results are doubtful; see the notes after them.", "structure": {"cell": {"a": 4.44, "c": 22.177}, "sites": [["Cd", "3a", 0, 0, 0], ["Al", "3a", 0, 0, 0.4946], ["Sb", "3a", 0, 0, 0.1249], ["Te", "3a", 0, 0, 0.614]], "relaxed_in": "r²SCAN+rVV10", "starting_structure": "a calculated one from the Materials Project"}, "values": {"host_band_gap_eV": 1.78, "p_type_limit_above_valence_band_eV": 0.28, "n_type_limit_below_conduction_band_eV": 0.4, "growth_for_these_limits": "the best for each doping"}, "ground_state": {"method": "r²SCAN+rVV10", "program": "our DFT code", "energy_above_hull_meV_per_atom": 15, "magnetic_order": "none"}, "notes_on_the_results": {"notes": ["Aligned by the mean electrostatic potential, HSE06's valence-band top lies 0.21 eV below r²SCAN+rVV10's, and its conduction-band bottom 0.08 eV above r²SCAN+rVV10's, whose gap is 1.49 eV with the supercell's settings. These values leave out spin–orbit coupling, which narrows the ground state's gap by 0.23 eV. The chemical potentials are bounded by the crystal's competing phases, calculated in our DFT code with r²SCAN+rVV10 at 0 K. Any lower form of its own formula is ignored. These energies put the crystal 15 meV per atom above its competing phases of other formulas, which is within the functional's error, so it is taken as level with them, which narrows the chemical potentials' range or fixes them.", "p-type limit: 0.28 eV, counted from the valence-band top into the gap. With the Fermi level there, Al on Cd (+) costs nothing. By HSE06's edges that is too near the edge to tell whether p-type doping is hindered. This is with chemical potentials, counted from the elements at 0 K, of −0.16 eV for Cd, −0.48 eV for Al, 0.00 eV for Sb and −0.87 eV for Te, in equilibrium with elemental Sb, solid AlSb from the Materials Project, solid CdTe from the Materials Project and solid CdSb from the Materials Project.", "In that growth, with the Fermi level at the valence-band top, the formation energies, in the order in which the donors would pin it, are −0.28 eV for Al on Cd (+), −0.06 eV for Te on Sb (+), 0.28 eV for Sb on Al (2+), 0.40 eV for interstitial Cd (2+), 0.97 eV for interstitial Al (3+), 1.06 eV for Cd on Te (2+), 1.16 eV for the Te vacancy (2+), 1.75 eV for Sb on Cd (3+), 1.94 eV for interstitial Sb (3+), 1.37 eV for Sb on Cd (2+, spin 1/2), 0.72 eV for Sb on Al (+, spin 1/2), 2.34 eV for Al on Te (3+), 1.61 eV for interstitial Al (2+, spin 1/2), 2.57 eV for Te on Al (3+), 2.58 eV for the Sb vacancy (3+), 2.65 eV for Cd on Sb (3+), 2.16 eV for Te on Al (2+, spin 1/2), 2.28 eV for interstitial Sb (2+, spin 1/2), 2.37 eV for Cd on Sb (2+, spin 1/2), 2.41 eV for Al on Te (2+, spin 1/2), 1.45 eV for Sb on Cd (+), 3.03 eV for Te on Cd (2+), 3.05 eV for the Sb vacancy (2+, spin 1/2), 1.53 eV for Cd on Te (+, spin 1/2), 1.69 eV for interstitial Cd (+, spin 1/2), 1.89 eV for the Te vacancy (+, spin 1/2), 2.22 eV for Te on Al (+), 2.35 eV for interstitial Sb (+), 2.52 eV for Cd on Sb (+), 2.67 eV for Al on Te (+), 2.79 eV for the Sb vacancy (+) and 2.89 eV for Te on Cd (+, spin 1/2). Where a defect costs more at a greater charge, by these energies it never takes that charge with the Fermi level in the gap. Al on Cd (+) has 3 Te at 2.67 Å and 1 Sb at 2.72 Å, where Cd had 1 Sb at 2.77 Å and 3 Te at 2.82 Å.", "n-type limit: 0.40 eV, counted from the conduction-band bottom into the gap. With the Fermi level there, Cd on Al (−) costs nothing. This is with chemical potentials, counted from the elements at 0 K, of −0.08 eV for Cd, 0.00 eV for Al, −0.48 eV for Sb and −0.95 eV for Te, in equilibrium with elemental Al, solid AlSb from the Materials Project, solid CdTe from the Materials Project and solid CdAl₂Te₄ from the Materials Project.", "In that growth, with the Fermi level at the conduction-band bottom, the formation energies, in the order in which the acceptors would pin it, are −0.40 eV for Cd on Al (−), −0.28 eV for Sb on Te (−), −0.52 eV for the Cd vacancy (2−), 0.27 eV for the Al vacancy (3−), 0.46 eV for Al on Sb (2−), 0.59 eV for the Te vacancy (2−), 1.20 eV for the Te vacancy (3−, spin 1/2), 0.89 eV for the Al vacancy (2−, spin 1/2), 0.98 eV for the Sb vacancy (2−, spin 1/2), 1.49 eV for Cd on Sb (3−), 2.08 eV for the Sb vacancy (4−, spin 1/2), 1.67 eV for Al on Te (3−), 1.74 eV for the Sb vacancy (3−), 1.21 eV for Cd on Te (2−), 1.32 eV for Al on Te (2−, spin 1/2), 2.84 eV for Cd on Te (4−), 1.43 eV for Cd on Sb (2−, spin 1/2), 2.25 eV for Cd on Te (3−, spin 1/2), 1.09 eV for the Te vacancy (−, spin 1/2), 1.19 eV for Al on Sb (−, spin 1/2), 4.10 eV for interstitial Te (3−, spin 1/2), 1.45 eV for Al on Te (−), 1.50 eV for Cd on Te (−, spin 1/2), 3.19 eV for interstitial Te (2−), 4.80 eV for interstitial Sb (3−), 1.68 eV for the Sb vacancy (−), 1.73 eV for Cd on Sb (−), 4.23 eV for interstitial Sb (2−, spin 1/2), 2.62 eV for interstitial Sb (−) and 3.13 eV for interstitial Te (−, spin 1/2). Where a defect costs more at a greater charge, by these energies it never takes that charge with the Fermi level in the gap. For a lower form of interstitial Sb (3−) there is only a rough estimate from PBEsol, by which it would pin the Fermi level later. Cd on Al (−) has 3 Sb at 2.76 Å and 1 Te at 2.80 Å, where Al had 1 Te at 2.65 Å and 3 Sb at 2.69 Å.", "Te on Cd (4+), Te on Cd (3+), Cd on Te (4+), Cd on Te (3+), Cd on Sb (5+), Cd on Sb (4+), Al on Te (5+) and Al on Te (4+) are left out, since each doesn't hold that charge here, and takes electrons from the valence band or from distant atoms. Whether a defect holds a charge was tested only in PBEsol or r²SCAN, so a state that is left out might be held with the Fermi level between r²SCAN's band edge and HSE06's. A hole or an electron in a wide orbital that is made of a band's own states is taken to move with that band's edge from r²SCAN to HSE06. The formation energies above include that change, which is 0.08 eV for the Te vacancy (3−, spin 1/2), 0.08 eV for interstitial Te (3−, spin 1/2) and 0.08 eV for Cd on Te (3−, spin 1/2)."]}, "run_times": {"this_property": ["Our DFT code, r²SCAN single point, 2 runs (4 atoms): 2 s (75 k-points) and 7 s (338 k-points) on 4 vCPUs.", "Our DFT code, r²SCAN single point with band energies, 3 runs (4 atoms): from 3 s (75 k-points, bands at 3 k-points) to 14 s (196 k-points, bands at 4 k-points) on 4 vCPUs (AMD EPYC), summing to 23 s.", "Our DFT code, HSE06 single point with band energies (4 atoms, 75 k-points, bands at 1 k-point): 25 s on 16 vCPUs (AMD EPYC).", "Our DFT code, r²SCAN DFPT Γ-point phonons, permittivity and Born charges with their ground state (4 atoms, 108 k-points, 432-point k-mesh for the density and further k-points of its own for the field's response): 3.5 min on 4 vCPUs (Intel Xeon).", "pydefect, finite-size charge corrections, 185 runs: 2 to 3 s each on 4 vCPUs, summing to 6.3 min.", "Its runs, timed or not, include those on the perfect crystal, and any on an element, but not those behind its hull of competing phases."]}}